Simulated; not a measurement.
{"formula": "YCoNiSi2", "space_group": "I-4m2", "property": "surface energy and work function", "of": {"face": "(1 0 1)", "terminations": ["Y, with Co at 0.91 Å beneath it as cut", "Ni, with Si at 0.44 Å beneath it as cut"]}, "method": {"name": "r²SCAN on a slab", "program": "dft", "known_error": "In our r²SCAN tests on four faces of Fe and Ni, work functions were 0.25 to 1.0 eV too low, and Fe's mean surface energy matched measurement; other magnets' are untested."}, "notes": ["The slab was started in the crystal's magnetic order, and no other was tried at the face.", "The surface stress is rough: in our test on one face of a metal, it went from 0.8 to 1.9 N/m with the mesh and the thickness.", "The moments are sizes, for each element's outermost atoms, however deep those lie. Each is within a sphere whose radius is about 0.4 of its atom's shortest bond, so a change in that bond at the face changes the value by that alone.", "The cut breaks 19.7 Y–Si (3.04 Å), 14.8 Y–Ni (3.09 Å), 9.8 Co–Ni (2.78 Å), 4.9 Co–Si (2.28 Å), 4.9 Ni–Si (2.28 Å) and 4.9 Y–Co (3.09 Å) bonds per nm², for the two new faces together.", "The slab's two sides differ, so its energy and stress are their means, and any pair of numbers is in the order of the terminations.", "The slab is bare and stoichiometric. A learned potential (PET-OMat) chose its cut and starting positions, from which r²SCAN relaxed it, with its middle held. A reconstruction may have been missed, and no other thickness was tried.", "The remaining notes are on the crystal's structure and ground state.", "r²SCAN can give a metal moments that are too large, or that the real one lacks, and can choose the wrong order."], "values": {"mean_surface_energy_J_per_m2": 2.16, "work_function_eV": [2.47, 4.92], "mean_tensile_surface_stress_averaged_over_directions_N_per_m": 0.3, "outer_atoms_move_out_from_slab_middle_A": [{"Y": -0.21}, {"Ni": -0.35}], "moment_within_spheres_of_topmost_atoms_μB": [{"Co": 1.38}, {"Co": 0.38}], "their_moment_within_spheres_in_the_crystal_μB": [{"Co": 1.07}, {"Co": 1.07}]}, "structure": {"cell": {"a": 3.932, "c": 9.558}, "sites": [["Y", "2a", 0, 0, 0], ["Co", "2c", 0, 0.5, 0.25], ["Ni", "2d", 0, 0.5, 0.75], ["Si", "4e", 0, 0, 0.3715]], "relaxed_in": "r²SCAN", "starting_structure": "a calculated one from the Alexandria database", "slab": {"atoms": 15, "thickness_A": 10.9, "surface_cell": {"a": 3.93, "b": 5.53, "gamma": 110.8}}}, "ground_state": {"method": "r²SCAN", "program": "dft", "energy_above_hull_meV_per_atom": 0, "magnetic_order": "ferromagnetic"}, "notes_on_the_results": {"notes": ["Another cut of this face gives 2.16 J/m², as the mean of its two sides."]}, "run_times": {"this_property": ["The learned potential PET-OMat, first guess at the structure, which DFT may not use (5 atoms): 10 s on 4 vCPUs (AMD EPYC).", "The learned potential PET-OMat, screening and relaxations of candidate slabs, 3 runs (at most 96 atoms): from 33 s (1 face) to 1.9 min (13 faces) on 16 vCPUs, summing to 3.1 min.", "r²SCAN relaxation in a fixed cell, 4 runs (spin-polarised, cell with vacuum): from 71 s (15 atoms, 100 k-points, 8 steps) to 3.9 min (30 atoms, 40 k-points, 5 steps) on 16 vCPUs, summing to 8.0 min.", "r²SCAN single point, 6 runs (spin-polarised): from 26 s (5 atoms, 3,528 k-points) to 4.2 min (30 atoms, 84 k-points, cell with vacuum) on 16 vCPUs, summing to 8.8 min.", "r²SCAN single point, 2 runs (5 atoms, spin-polarised): 57 s (14×14×14 k-mesh) and 4.9 min (2,646 k-points) on 4 vCPUs (Intel Xeon).", "Together these used 5.7 vCPU-hours.", "These runs were for 4 cuts of its faces together."]}}